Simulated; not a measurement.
{"material": "NbGe₂ on InP(001)", "family": "semiconductors under one contact", "design": {"semiconductor": "InP", "face": "(001)", "contact": "NbGe2"}, "name": "NbGe₂ on InP(001)", "semiconductor": "InP", "semiconductor_face": "(001)", "contact": "NbGe2", "contact_structure": "CrSi₂ type", "contact_space_group": "P6_222", "spin": "none, so any magnetic order is left out", "terminating_element": null, "segregated_element": null, "method": "Periodic cells of alternating semiconductor and contact, each with two interfaces and its own orientation of the contact, which takes the strain. The learned potential PET-MAD chose each cell's endings and arrangement. Our DFT code then relaxed all but the semiconductor's middle in r²SCAN (PAW, 480 eV). A barrier joins r²SCAN's Fermi level to the bulk's HSE06 band edges through the electrostatic potential in that middle, with spin–orbit coupling in the valence edge. It and the interface energy are means of the cell's two interfaces. The interface energy is against the bulk semiconductor and the strained contact, whose strain energy is the learned potential's, at the chemical potentials given, which are in the middle of any range that is left free, and against the pure element for any added atoms. That with no reservoir has each cell at the potentials that favour it least, of those that the two crystals allow. A relaxation has settled once its forces are under 0.12 eV/Å and the next step promises under 0.03 eV, or once they are under 0.35 eV/Å and two steps have gained under 0.03 eV.", "check_against_measurements": {"summary": "The calculated electron barriers were compared with 84 published values, for cleanly laid metals and a few silicides on 16 semiconductors, and their difference between two semiconductors under one contact was 0.42 eV off (root mean square), or 0.38 eV without two partly finished cases. Diamond, SiC, GaN and ZnO were then set aside, as their barriers had been 0.6 to 1.2 eV off in separate checks of changing the contact, and on the other eleven it was 0.30 eV off, against 0.58 eV for predicting none, with barriers that were 0.16 eV too low on average, and nearly 0.4 eV on ZnS, ZnTe and CdTe. The difference between two contacts on one III–V crystal was worse than predicting none, and so was that between two nitrides or other such compounds on Si or Ge. On Ge, counting a later comparison, six of the seven contacts that were calculated under 0.35 eV measure 0.49 to 0.60. The ordered alloys, InAs, GaSb, AlSb, AlP, BP, BAs, BeTe, CdSe, the polar faces of CdS, compound contacts on any of these but Si and Ge, hole barriers, interface energies and the effect of changing the face are unchecked.", "properties": {"electron barrier": {"bar": "missed, with an error in a change of 0.42 eV, against a bar of 0.40 and 1.50 for predicting no change, once two partly finished cases are counted", "least_change_taken_as_resolved": "0.45 eV"}}, "failed": {"a barrier's change between two contacts on one III–V crystal": "an error in a change of 0.22 eV, against a bar of 0.40 and 0.17 for predicting no change", "a barrier's change between two nitrides or other such compounds on Si or Ge": "an error in a change of 0.36 eV, against a bar of 0.40 and 0.26 for predicting no change"}}, "notes": ["every interface is clean and at 0 K; the search lets the outer 3 to 4 Å of each crystal mix, which for a reactive metal can take up most or all of the contact, as that may be only 11 Å thick", "the search is short and can miss the lowest arrangement, and the barriers have no image lowering or band bending", "the k-mesh is shifted to leave out the zone's centre, so states at a band's very edge aren't sampled; a negative barrier means that the Fermi level lies in the band, and its size is rough", "VASP supplied the band edges' small steps from the k-mesh to the true extrema, and the spin–orbit shift"], "caution": "Some of these results are doubtful; see the notes after them.", "electron_barrier_eV": 0.45, "hole_barrier_eV": 0.89, "hse06_band_gap_eV": 1.34, "interface_energy_J_per_m2": 1.04, "interface_energy_with_no_reservoir_J_per_m2": 1.34, "values_are": "means over the cells", "cells_without_a_result": 0, "barrier_standard_error_eV": 0.08, "barrier_standard_error_is": "from the 0.14 eV by which such a contact's cells usually scatter", "chemical_potentials_against_the_elements_eV": {"In": -0.38, "P": -0.38, "Nb": -0.49, "Ge": -0.25}, "cells": [{"contact_face": "(10-10)", "contact_strains_percent": [4.7, -1.3], "area_angstrom2": 104.6, "formula": "Ge56In48Nb33P54", "electron_barrier_eV": 0.51, "hole_barrier_eV": 0.83, "interface_energy_J_per_m2": 0.91, "k_mesh": [4, 2, 1], "largest_force_eV_per_angstrom": 0.112, "relaxation_settled": true, "thickest_mixed_layer_angstrom": 0.0, "contact_atoms": 89, "contact_atoms_over_3.6_angstrom_from_the_semiconductors": 54, "structure_from_the_learned_potential": {"lattice_angstrom": [[8.349, 0.0, 0.0], [0.0, 12.523, 0.0], [3.367, -3.855, 39.286]], "species": ["Nb", "Nb", "Nb", "Ge", "Ge", "Ge", "Ge", "Ge", "Ge", "Ge", "Ge", "Nb", "Nb", "Nb", "Nb", "Nb", "Nb", "Ge", "Ge", "Ge", "P", "P", "P", "P", "P", "P", "In", "In", "In", "In", "In", "In", "P", "P", "P", "P", "P", "P", "In", "In", "In", "In", "In", "In", "P", "P", "P", "P", "P", "P", "In", "In", "In", "In", "In", "In", "P", "P", "P", "P", "P", "P", "In", "In", "In", "In", "In", "In", "P", "P", "P", "P", "P", "P", "In", "In", "In", "In", "In", "In", "P", "P", "P", "P", "P", "P", "In", "In", "In", "In", "In", "In", "P", "P", "P", "P", "P", "P", "In", "In", "In", "In", "In", "In", "P", "P", "P", "P", "P", "P", "In", "In", "In", "In", "In", "In", "P", "P", "P", "P", "P", "P", "Nb", "Nb", "Nb", "Nb", "Nb", "Nb", "Ge", "Ge", "Ge", "Ge", "Ge", "Ge", "Ge", "Ge", "Ge", "Nb", "Nb", "Nb", "Ge", "Ge", "Ge", "Ge", "Ge", "Ge", "Ge", "Ge", "Ge", "Nb", "Nb", "Nb", "Nb", "Nb", "Nb", "Ge", "Ge", "Ge", "Ge", "Ge", "Ge", "Ge", "Ge", "Ge", "Nb", "Nb", "Nb", "Ge", "Ge", "Ge", "Ge", "Ge", "Ge", "Ge", "Ge", "Ge", "Nb", "Nb", "Nb", "Nb", "Nb", "Nb", "Ge", "Ge", "Ge", "Ge", "Ge", "Ge", "Ge", "Ge", "Ge"], "cartesian_positions_angstrom": [[3.742, 1.612, -15.834], [0.93, 10.004, -15.76], [6.526, 5.711, -15.751], [0.74, 5.4, -15.116], [1.204, 1.877, -15.102], [6.267, 1.396, -15.056], [3.998, 6.107, -15.017], [3.376, 9.541, -14.831], [6.732, 10.306, -14.769], [2.338, 11.909, -14.211], [5.203, 3.856, -14.052], [2.021, 7.186, -13.605], [4.898, 11.923, -13.595], [8.186, 0.055, -13.603], [7.782, 3.199, -13.612], [2.553, 4.066, -13.602], [5.156, 8.219, -13.478], [0.079, 9.046, -13.324], [7.4, 6.663, -13.326], [3.56, 1.624, -13.066], [6.393, 1.256, -12.414], [1.169, 1.951, -12.262], [0.642, 5.28, -12.213], [3.812, 6.151, -12.171], [4.425, 10.132, -11.863], [0.081, 10.773, -11.748], [6.086, 6.422, -10.683], [2.263, 10.393, -10.449], [6.361, 10.517, -10.26], [2.099, 6.2, -10.242], [5.5, 2.086, -10.18], [2.569, 2.054, -10.112], [6.213, 4.314, -9.066], [6.268, 8.325, -8.917], [2.046, 8.343, -8.884], [2.159, 12.411, -8.822], [6.255, 0.046, -8.769], [2.098, 4.161, -8.751], [4.194, 12.474, -7.291], [4.234, 4.24, -7.368], [4.171, 8.335, -7.429], [0.037, 12.53, -7.39], [-0.093, 4.191, -7.454], [-0.029, 8.328, -7.382], [4.189, 2.11, -5.914], [4.183, 6.295, -5.894], [4.176, 10.374, -5.882], [-0.008, 2.112, -5.936], [-0.01, 6.243, -5.915], [-0.002, 10.427, -5.915], [6.262, 10.436, -4.428], [6.262, 2.087, -4.428], [6.262, 6.262, -4.428], [2.087, 10.436, -4.428], [2.087, 2.087, -4.428], [2.087, 6.262, -4.428], [6.262, 0.0, -2.952], [6.262, 4.174, -2.952], [6.262, 8.349, -2.952], [2.087, 0.0, -2.952], [2.087, 4.174, -2.952], [2.087, 8.349, -2.952], [0.0, 8.349, -1.476], [0.0, 12.524, -1.476], [0.0, 4.174, -1.476], [4.174, 8.349, -1.476], [4.174, 12.524, -1.476], [4.174, 4.174, -1.476], [0.0, 10.436, 0.0], [0.0, 2.087, 0.0], [0.0, 6.262, 0.0], [4.174, 10.436, 0.0], [4.174, 2.087, 0.0], [4.174, 6.262, 0.0], [2.087, 6.262, 1.476], [2.087, 10.436, 1.476], [2.087, 2.087, 1.476], [6.262, 6.262, 1.476], [6.262, 10.436, 1.476], [6.262, 2.087, 1.476], [2.087, 8.349, 2.952], [2.087, 0.0, 2.952], [2.087, 4.174, 2.952], [6.262, 8.349, 2.952], [6.262, 0.0, 2.952], [6.262, 4.174, 2.952], [4.174, 4.174, 4.428], [4.174, 8.349, 4.428], [4.174, 12.524, 4.428], [0.0, 4.174, 4.428], [0.0, 8.349, 4.428], [0.0, 0.0, 4.428], [4.202, 6.265, 5.911], [4.17, 10.451, 5.917], [4.117, 2.071, 5.889], [0.049, 6.266, 5.874], [0.021, 10.437, 5.922], [-0.036, 2.079, 5.91], [6.192, 2.056, 7.364], [6.331, 6.378, 7.342], [6.267, 10.44, 7.384], [2.051, 2.056, 7.395], [2.098, 6.178, 7.389], [2.098, 10.472, 7.452], [6.276, 4.246, 8.661], [2.208, 8.283, 8.776], [6.16, 12.482, 8.887], [6.399, 8.413, 8.938], [2.028, 4.091, 8.933], [1.963, 0.057, 8.991], [4.228, 4.259, 10.209], [4.291, 8.215, 10.367], [8.16, 3.825, 10.369], [0.224, 8.556, 10.418], [4.103, 12.53, 10.46], [8.143, 0.408, 10.484], [2.935, 10.25, 11.274], [5.442, 2.261, 11.29], [0.126, 6.18, 11.327], [4.287, 6.14, 12.06], [7.086, 10.329, 12.379], [1.643, 2.063, 12.5], [7.477, 2.212, 12.821], [1.194, 9.966, 12.957], [4.648, 10.563, 12.967], [3.981, 1.596, 13.042], [6.782, 5.789, 13.033], [1.833, 6.413, 13.042], [0.158, 12.351, 13.464], [5.764, 8.189, 13.461], [2.887, 4.034, 13.53], [5.476, 3.616, 14.237], [5.978, 0.204, 14.235], [3.183, 8.554, 14.247], [0.364, 4.384, 14.282], [2.68, 11.946, 14.286], [8.257, 7.816, 14.295], [4.316, 6.095, 14.94], [7.101, 10.279, 15.011], [1.526, 1.927, 15.057], [7.311, 2.239, 15.726], [1.33, 9.945, 15.737], [4.53, 10.582, 15.748], [4.12, 1.605, 15.77], [6.885, 5.773, 15.773], [1.747, 6.419, 15.781], [5.704, 8.178, 16.349], [0.143, 12.352, 16.358], [2.939, 4.001, 16.366], [2.691, 12.026, 17.158], [5.486, 3.679, 17.162], [8.251, 7.847, 17.183], [3.162, 8.501, 17.161], [5.949, 0.162, 17.161], [0.383, 4.341, 17.185], [4.325, 6.086, 17.892], [7.103, 10.262, 17.884], [1.54, 1.926, 17.913], [4.55, 10.629, 18.592], [7.338, 2.285, 18.612], [1.768, 6.453, 18.631], [1.308, 9.9, 18.599], [4.098, 1.562, 18.607], [6.879, 5.728, 18.636], [5.708, 8.174, 19.277], [0.145, 12.356, 19.266], [2.925, 4.012, 19.307], [2.711, 12.046, 19.986], [5.492, 3.694, 20.019], [8.28, 7.858, 20.023], [3.151, 8.493, 20.006], [5.935, 0.141, 19.996], [0.367, 4.313, 20.054], [7.098, 10.261, 20.658], [1.529, 1.928, 20.707], [4.325, 6.081, 20.708], [4.096, 1.569, 21.401], [6.899, 5.73, 21.466], [1.306, 9.926, 21.386], [4.543, 10.609, 21.387], [7.311, 2.267, 21.435], [1.763, 6.439, 21.482], [5.715, 8.169, 22.219], [0.158, 12.362, 22.208], [2.915, 4.0, 22.258], [5.978, 0.185, 22.875], [0.421, 4.409, 23.047], [3.124, 8.548, 22.884], [2.713, 11.976, 22.863], [5.428, 3.658, 22.927], [8.242, 7.82, 22.924]]}, "structure_relaxed_in_r2scan": {"lattice_angstrom": [[8.349, 0.0, 0.0], [0.0, 12.523, 0.0], [3.358, -3.832, 39.321]], "species": ["Nb", "Nb", "Nb", "Ge", "Ge", "Ge", "Ge", "Ge", "Ge", "Ge", "Ge", "Nb", "Nb", "Nb", "Nb", "Nb", "Nb", "Ge", "Ge", "Ge", "P", "P", "P", "P", "P", "P", "In", "In", "In", "In", "In", "In", "P", "P", "P", "P", "P", "P", "In", "In", "In", "In", "In", "In", "P", "P", "P", "P", "P", "P", "In", "In", "In", "In", "In", "In", "P", "P", "P", "P", "P", "P", "In", "In", "In", "In", "In", "In", "P", "P", "P", "P", "P", "P", "In", "In", "In", "In", "In", "In", "P", "P", "P", "P", "P", "P", "In", "In", "In", "In", "In", "In", "P", "P", "P", "P", "P", "P", "In", "In", "In", "In", "In", "In", "P", "P", "P", "P", "P", "P", "In", "In", "In", "In", "In", "In", "P", "P", "P", "P", "P", "P", "Nb", "Nb", "Nb", "Nb", "Nb", "Nb", "Ge", "Ge", "Ge", "Ge", "Ge", "Ge", "Ge", "Ge", "Ge", "Nb", "Nb", "Nb", "Ge", "Ge", "Ge", "Ge", "Ge", "Ge", "Ge", "Ge", "Ge", "Nb", "Nb", "Nb", "Nb", "Nb", "Nb", "Ge", "Ge", "Ge", "Ge", "Ge", "Ge", "Ge", "Ge", "Ge", "Nb", "Nb", "Nb", "Ge", "Ge", "Ge", "Ge", "Ge", "Ge", "Ge", "Ge", "Ge", "Nb", "Nb", "Nb", "Nb", "Nb", "Nb", "Ge", "Ge", "Ge", "Ge", "Ge", "Ge", "Ge", "Ge", "Ge"], "cartesian_positions_angstrom": [[3.759, 1.611, -15.859], [0.968, 9.981, -15.84], [6.528, 5.729, -15.787], [0.77, 5.433, -15.129], [1.228, 1.866, -15.07], [6.291, 1.411, -15.096], [4.002, 6.052, -15.045], [3.435, 9.581, -14.882], [6.72, 10.308, -14.854], [2.337, 11.939, -14.305], [5.194, 3.754, -14.236], [2.083, 7.23, -13.615], [4.914, 11.932, -13.632], [8.152, 0.05, -13.629], [7.794, 3.213, -13.658], [2.534, 4.032, -13.627], [5.142, 8.128, -13.495], [0.025, 9.032, -13.422], [7.408, 6.616, -13.35], [3.611, 1.616, -13.026], [6.38, 1.348, -12.431], [1.164, 1.904, -12.287], [0.706, 5.304, -12.276], [3.805, 6.09, -12.201], [4.408, 10.126, -11.896], [0.075, 10.716, -11.799], [6.05, 6.461, -10.687], [2.264, 10.409, -10.46], [6.355, 10.502, -10.27], [2.106, 6.224, -10.242], [5.518, 2.093, -10.144], [2.599, 2.059, -10.128], [6.217, 4.333, -9.071], [6.271, 8.338, -8.899], [2.053, 8.367, -8.89], [2.152, 12.419, -8.834], [6.261, 0.031, -8.776], [2.092, 4.168, -8.771], [4.192, 12.467, -7.303], [4.23, 4.245, -7.385], [4.171, 8.34, -7.425], [0.039, 12.526, -7.39], [-0.093, 4.191, -7.46], [-0.018, 8.327, -7.374], [4.187, 2.11, -5.923], [4.18, 6.294, -5.893], [4.173, 10.381, -5.877], [-0.007, 2.11, -5.935], [-0.008, 6.24, -5.911], [-0.002, 10.429, -5.91], [6.262, 10.436, -4.428], [6.262, 2.087, -4.428], [6.262, 6.262, -4.428], [2.087, 10.436, -4.428], [2.087, 2.087, -4.428], [2.087, 6.262, -4.428], [6.262, 0.0, -2.952], [6.262, 4.174, -2.952], [6.262, 8.349, -2.952], [2.087, 0.0, -2.952], [2.087, 4.174, -2.952], [2.087, 8.349, -2.952], [0.0, 8.349, -1.476], [0.0, 12.524, -1.476], [0.0, 4.174, -1.476], [4.174, 8.349, -1.476], [4.174, 12.524, -1.476], [4.174, 4.174, -1.476], [0.0, 10.436, 0.0], [0.0, 2.087, 0.0], [0.0, 6.262, 0.0], [4.174, 10.436, 0.0], [4.174, 2.087, 0.0], [4.174, 6.262, 0.0], [2.087, 6.262, 1.476], [2.087, 10.436, 1.476], [2.087, 2.087, 1.476], [6.262, 6.262, 1.476], [6.262, 10.436, 1.476], [6.262, 2.087, 1.476], [2.087, 8.349, 2.952], [2.087, 0.0, 2.952], [2.087, 4.174, 2.952], [6.262, 8.349, 2.952], [6.262, 0.0, 2.952], [6.262, 4.174, 2.952], [4.174, 4.174, 4.428], [4.174, 8.349, 4.428], [4.174, 12.524, 4.428], [0.0, 4.174, 4.428], [0.0, 8.349, 4.428], [0.0, 0.0, 4.428], [4.19, 6.26, 5.92], [4.195, 10.452, 5.925], [4.111, 2.07, 5.905], [0.022, 6.261, 5.858], [0.034, 10.434, 5.922], [-0.034, 2.08, 5.913], [6.196, 2.058, 7.366], [6.329, 6.386, 7.348], [6.294, 10.446, 7.397], [2.041, 2.018, 7.419], [2.06, 6.128, 7.363], [2.118, 10.463, 7.438], [6.252, 4.252, 8.671], [2.203, 8.244, 8.718], [6.227, 12.499, 8.904], [6.433, 8.41, 8.96], [1.973, 4.073, 8.946], [1.975, 0.013, 9.022], [4.193, 4.256, 10.185], [4.268, 8.187, 10.296], [8.109, 3.82, 10.411], [0.296, 8.579, 10.418], [4.156, 12.505, 10.455], [8.191, 0.363, 10.583], [3.003, 10.211, 11.267], [5.411, 2.278, 11.311], [0.136, 6.197, 11.35], [4.31, 6.151, 12.059], [7.068, 10.286, 12.335], [1.667, 2.145, 12.468], [7.48, 2.256, 12.867], [1.176, 9.946, 12.988], [4.643, 10.639, 13.008], [3.994, 1.57, 13.066], [6.768, 5.782, 13.017], [1.871, 6.468, 13.026], [0.144, 12.36, 13.602], [5.784, 8.241, 13.539], [2.858, 4.02, 13.601], [5.46, 3.633, 14.228], [5.993, 0.223, 14.266], [3.198, 8.593, 14.254], [0.368, 4.405, 14.295], [2.646, 11.978, 14.286], [8.246, 7.81, 14.317], [4.313, 6.119, 14.91], [7.118, 10.299, 15.005], [1.515, 1.934, 15.063], [7.297, 2.266, 15.699], [1.339, 9.944, 15.733], [4.52, 10.612, 15.742], [4.117, 1.599, 15.77], [6.879, 5.788, 15.751], [1.746, 6.442, 15.761], [5.705, 8.196, 16.387], [0.149, 12.377, 16.424], [2.941, 4.035, 16.402], [2.695, 12.052, 17.175], [5.495, 3.707, 17.153], [8.261, 7.856, 17.191], [3.157, 8.51, 17.167], [5.953, 0.162, 17.178], [0.372, 4.359, 17.181], [4.324, 6.107, 17.892], [7.107, 10.265, 17.892], [1.542, 1.958, 17.906], [4.553, 10.64, 18.608], [7.339, 2.301, 18.613], [1.773, 6.463, 18.64], [1.305, 9.92, 18.616], [4.09, 1.58, 18.618], [6.884, 5.748, 18.649], [5.719, 8.194, 19.287], [0.149, 12.375, 19.258], [2.915, 4.036, 19.314], [2.716, 12.057, 20.006], [5.496, 3.697, 20.015], [8.293, 7.861, 20.043], [3.151, 8.509, 20.011], [5.934, 0.156, 20.003], [0.355, 4.333, 20.068], [7.107, 10.281, 20.661], [1.528, 1.952, 20.704], [4.338, 6.097, 20.695], [4.095, 1.583, 21.424], [6.901, 5.757, 21.5], [1.308, 9.935, 21.422], [4.56, 10.631, 21.412], [7.317, 2.278, 21.451], [1.793, 6.44, 21.539], [5.7, 8.199, 22.199], [0.158, 12.385, 22.195], [2.939, 3.999, 22.212], [5.957, 0.197, 22.884], [0.409, 4.412, 23.047], [3.136, 8.571, 22.911], [2.726, 12.014, 22.882], [5.455, 3.666, 22.937], [8.241, 7.837, 22.924]]}}, {"contact_face": "(10-10)", "contact_strains_percent": [4.7, -1.3], "area_angstrom2": 104.6, "formula": "Ge47In48Nb27P55", "electron_barrier_eV": 0.52, "hole_barrier_eV": 0.82, "interface_energy_J_per_m2": 0.93, "rough_electron_barriers_at_the_semiconductors_upper_and_lower_faces_from_the_field_in_its_middle_eV": [0.6, 0.43], "k_mesh": [4, 2, 1], "largest_force_eV_per_angstrom": 0.09, "relaxation_settled": true, "thickest_mixed_layer_angstrom": 0.4, "contact_atoms": 74, "contact_atoms_over_3.6_angstrom_from_the_semiconductors": 38, "structure_from_the_learned_potential": {"lattice_angstrom": [[8.349, 0.0, 0.0], [0.0, 12.523, 0.0], [-2.76, -2.092, 36.746]], "species": ["Nb", "Nb", "Nb", "Ge", "Ge", "Ge", "Ge", "Ge", "Ge", "Ge", "Ge", "Ge", "Nb", "Nb", "Nb", "Nb", "Nb", "Nb", "P", "Ge", "Ge", "P", "P", "P", "P", "P", "P", "In", "In", "In", "In", "In", "In", "P", "P", "P", "P", "P", "P", "In", "In", "In", "In", "In", "In", "P", "P", "P", "P", "P", "P", "In", "In", "In", "In", "In", "In", "P", "P", "P", "P", "P", "P", "In", "In", "In", "In", "In", "In", "P", "P", "P", "P", "P", "P", "In", "In", "In", "In", "In", "In", "P", "P", "P", "P", "P", "P", "In", "In", "In", "In", "In", "In", "P", "P", "P", "P", "P", "P", "In", "In", "In", "In", "In", "In", "P", "P", "P", "P", "P", "P", "In", "In", "In", "In", "In", "In", "P", "P", "P", "P", "P", "P", "Nb", "Nb", "Nb", "Ge", "Ge", "Ge", "Ge", "Ge", "Ge", "Ge", "Ge", "Ge", "Nb", "Nb", "Nb", "Nb", "Nb", "Nb", "Ge", "Ge", "Ge", "Ge", "Ge", "Ge", "Ge", "Ge", "Ge", "Nb", "Nb", "Nb", "Ge", "Ge", "Ge", "Ge", "Ge", "Ge", "Ge", "Ge", "Ge", "Nb", "Nb", "Nb", "Nb", "Nb", "Nb", "Ge", "Ge", "Ge", "Ge", "Ge", "Ge", "Ge", "Ge", "Ge"], "cartesian_positions_angstrom": [[2.065, 4.175, -15.702], [7.588, 8.339, -15.623], [4.896, 12.527, -15.626], [3.706, 10.071, -15.066], [0.432, 10.789, -15.072], [0.942, 1.649, -14.864], [3.198, 6.686, -14.853], [6.44, 5.903, -14.742], [6.05, 2.432, -14.744], [6.246, 10.428, -14.32], [0.68, 6.402, -14.252], [3.454, 1.927, -14.24], [2.371, 11.94, -13.606], [1.765, 8.92, -13.602], [4.415, 4.426, -13.504], [8.084, 3.893, -13.508], [4.976, 8.137, -13.522], [7.512, 0.201, -13.527], [2.079, 4.14, -13.198], [7.588, 8.244, -12.722], [4.897, 0.097, -12.713], [3.679, 9.983, -12.203], [0.466, 10.875, -12.198], [8.244, 5.935, -11.794], [4.29, 6.345, -11.774], [8.228, 1.982, -11.775], [4.294, 2.388, -11.768], [6.256, 10.445, -10.79], [2.072, 2.065, -10.424], [2.104, 6.259, -10.424], [2.077, 10.43, -10.216], [6.222, 6.224, -10.176], [6.305, 2.119, -10.165], [6.271, 8.467, -8.949], [6.256, 12.403, -8.936], [2.088, 4.164, -8.906], [2.024, 8.303, -8.847], [2.146, 0.029, -8.84], [6.268, 4.175, -8.694], [4.233, 12.494, -7.374], [4.12, 4.167, -7.349], [4.184, 8.361, -7.439], [-0.011, 12.508, -7.43], [0.06, 4.181, -7.344], [-0.061, 8.375, -7.378], [4.176, 2.066, -5.901], [4.17, 6.282, -5.919], [4.175, 10.411, -5.906], [0.007, 2.063, -5.916], [0.0, 6.282, -5.9], [0.001, 10.453, -5.905], [6.262, 10.436, -4.428], [6.262, 2.087, -4.428], [6.262, 6.262, -4.428], [2.087, 10.436, -4.428], [2.087, 2.087, -4.428], [2.087, 6.262, -4.428], [6.262, 0.0, -2.952], [6.262, 4.174, -2.952], [6.262, 8.349, -2.952], [2.087, 0.0, -2.952], [2.087, 4.174, -2.952], [2.087, 8.349, -2.952], [0.0, 8.349, -1.476], [0.0, 12.524, -1.476], [0.0, 4.174, -1.476], [4.174, 8.349, -1.476], [4.174, 12.524, -1.476], [4.174, 4.174, -1.476], [0.0, 10.436, 0.0], [0.0, 2.087, 0.0], [0.0, 6.262, 0.0], [4.174, 10.436, 0.0], [4.174, 2.087, 0.0], [4.174, 6.262, 0.0], [2.087, 6.262, 1.476], [2.087, 10.436, 1.476], [2.087, 2.087, 1.476], [6.262, 6.262, 1.476], [6.262, 10.436, 1.476], [6.262, 2.087, 1.476], [2.087, 8.349, 2.952], [2.087, 0.0, 2.952], [2.087, 4.174, 2.952], [6.262, 8.349, 2.952], [6.262, 0.0, 2.952], [6.262, 4.174, 2.952], [4.174, 4.174, 4.428], [4.174, 8.349, 4.428], [4.174, 12.524, 4.428], [0.0, 4.174, 4.428], [0.0, 8.349, 4.428], [0.0, 0.0, 4.428], [4.097, 6.259, 5.91], [4.13, 10.438, 5.911], [4.171, 2.083, 5.893], [0.003, 6.265, 5.894], [0.046, 10.433, 5.912], [0.078, 2.088, 5.91], [6.288, 2.066, 7.294], [6.234, 6.28, 7.294], [6.261, 10.436, 7.302], [2.146, 2.101, 7.464], [2.027, 6.254, 7.465], [2.088, 10.437, 7.493], [6.435, 12.508, 8.748], [6.083, 8.361, 8.748], [6.258, 4.171, 8.719], [2.08, 4.176, 8.988], [2.182, 0.012, 8.997], [1.995, 8.339, 9.0], [4.426, 0.07, 10.293], [8.092, 8.289, 10.287], [4.291, 4.635, 10.297], [8.213, 3.737, 10.316], [0.031, 0.302, 10.452], [4.145, 8.054, 10.466], [8.094, 10.394, 11.885], [4.472, 10.487, 11.9], [7.224, 6.383, 11.956], [5.315, 1.945, 11.973], [1.95, 2.178, 12.19], [2.242, 6.146, 12.186], [4.763, 6.226, 12.684], [7.772, 2.105, 12.687], [2.104, 10.428, 12.778], [3.768, 3.662, 13.051], [0.441, 4.651, 13.074], [6.566, 12.127, 13.089], [5.973, 8.711, 13.106], [0.998, 7.962, 13.167], [3.186, 0.364, 13.196], [6.273, 4.166, 13.951], [3.489, 8.349, 14.02], [0.705, 12.506, 14.026], [7.861, 10.049, 14.602], [4.689, 10.813, 14.621], [5.097, 1.724, 14.646], [7.434, 6.606, 14.631], [1.896, 2.425, 14.74], [2.295, 5.904, 14.736], [7.663, 2.097, 15.442], [4.871, 6.224, 15.44], [2.101, 10.426, 15.483], [6.5, 12.203, 16.069], [0.909, 8.007, 16.077], [3.712, 3.844, 16.107], [6.042, 8.653, 16.056], [0.475, 4.474, 16.105], [3.288, 0.322, 16.12], [0.709, 12.512, 16.858], [3.478, 8.348, 16.846], [6.262, 4.166, 16.855], [4.669, 10.792, 17.497], [7.414, 6.608, 17.492], [1.877, 2.434, 17.554], [7.896, 10.064, 17.474], [2.311, 5.883, 17.539], [5.113, 1.721, 17.537], [7.667, 2.074, 18.213], [2.107, 10.432, 18.245], [4.867, 6.242, 18.247], [6.513, 12.184, 18.965], [0.925, 8.005, 18.915], [3.696, 3.831, 19.005], [3.28, 0.327, 18.988], [6.039, 8.678, 18.907], [0.452, 4.49, 18.99], [0.735, 12.523, 19.734], [3.484, 8.338, 19.716], [6.235, 4.15, 19.726], [5.063, 1.756, 20.449], [7.894, 10.107, 20.332], [2.289, 5.905, 20.397], [4.678, 10.77, 20.385], [7.423, 6.564, 20.344], [1.904, 2.39, 20.456]]}, "structure_relaxed_in_r2scan": {"lattice_angstrom": [[8.349, 0.0, 0.0], [0.0, 12.523, 0.0], [-2.732, -2.086, 36.766]], "species": ["Nb", "Nb", "Nb", "Ge", "Ge", "Ge", "Ge", "Ge", "Ge", "Ge", "Ge", "Ge", "Nb", "Nb", "Nb", "Nb", "Nb", "Nb", "P", "Ge", "Ge", "P", "P", "P", "P", "P", "P", "In", "In", "In", "In", "In", "In", "P", "P", "P", "P", "P", "P", "In", "In", "In", "In", "In", "In", "P", "P", "P", "P", "P", "P", "In", "In", "In", "In", "In", "In", "P", "P", "P", "P", "P", "P", "In", "In", "In", "In", "In", "In", "P", "P", "P", "P", "P", "P", "In", "In", "In", "In", "In", "In", "P", "P", "P", "P", "P", "P", "In", "In", "In", "In", "In", "In", "P", "P", "P", "P", "P", "P", "In", "In", "In", "In", "In", "In", "P", "P", "P", "P", "P", "P", "In", "In", "In", "In", "In", "In", "P", "P", "P", "P", "P", "P", "Nb", "Nb", "Nb", "Ge", "Ge", "Ge", "Ge", "Ge", "Ge", "Ge", "Ge", "Ge", "Nb", "Nb", "Nb", "Nb", "Nb", "Nb", "Ge", "Ge", "Ge", "Ge", "Ge", "Ge", "Ge", "Ge", "Ge", "Nb", "Nb", "Nb", "Ge", "Ge", "Ge", "Ge", "Ge", "Ge", "Ge", "Ge", "Ge", "Nb", "Nb", "Nb", "Nb", "Nb", "Nb", "Ge", "Ge", "Ge", "Ge", "Ge", "Ge", "Ge", "Ge", "Ge"], "cartesian_positions_angstrom": [[2.049, 4.202, -15.73], [7.565, 8.314, -15.652], [4.887, 12.545, -15.651], [3.724, 10.108, -15.039], [0.377, 10.759, -15.049], [0.904, 1.656, -14.927], [3.191, 6.685, -14.884], [6.443, 5.88, -14.733], [6.009, 2.445, -14.72], [6.231, 10.434, -14.311], [0.694, 6.365, -14.381], [3.376, 1.965, -14.361], [2.294, 11.966, -13.603], [1.801, 8.91, -13.594], [4.39, 4.422, -13.519], [8.084, 3.871, -13.531], [4.995, 8.143, -13.556], [7.473, 0.203, -13.557], [2.078, 4.078, -13.206], [7.611, 8.203, -12.796], [4.855, 0.147, -12.779], [3.647, 9.967, -12.18], [0.485, 10.888, -12.169], [8.275, 5.937, -11.818], [4.326, 6.335, -11.788], [8.211, 1.968, -11.782], [4.311, 2.37, -11.74], [6.257, 10.474, -10.843], [2.065, 2.062, -10.427], [2.135, 6.252, -10.431], [2.08, 10.429, -10.174], [6.265, 6.237, -10.178], [6.297, 2.109, -10.137], [6.28, 8.494, -8.981], [6.261, 12.385, -8.94], [2.092, 4.162, -8.914], [2.039, 8.284, -8.842], [2.138, 0.042, -8.829], [6.282, 4.186, -8.697], [4.229, 12.493, -7.376], [4.126, 4.17, -7.354], [4.199, 8.363, -7.443], [-0.01, 12.502, -7.421], [0.072, 4.182, -7.34], [-0.052, 8.375, -7.388], [4.18, 2.068, -5.904], [4.175, 6.286, -5.92], [4.175, 10.412, -5.906], [0.003, 2.064, -5.913], [-0.003, 6.286, -5.901], [0.002, 10.447, -5.902], [6.262, 10.436, -4.428], [6.262, 2.087, -4.428], [6.262, 6.262, -4.428], [2.087, 10.436, -4.428], [2.087, 2.087, -4.428], [2.087, 6.262, -4.428], [6.262, 0.0, -2.952], [6.262, 4.174, -2.952], [6.262, 8.349, -2.952], [2.087, 0.0, -2.952], [2.087, 4.174, -2.952], [2.087, 8.349, -2.952], [0.0, 8.349, -1.476], [0.0, 12.524, -1.476], [0.0, 4.174, -1.476], [4.174, 8.349, -1.476], [4.174, 12.524, -1.476], [4.174, 4.174, -1.476], [0.0, 10.436, 0.0], [0.0, 2.087, 0.0], [0.0, 6.262, 0.0], [4.174, 10.436, 0.0], [4.174, 2.087, 0.0], [4.174, 6.262, 0.0], [2.087, 6.262, 1.476], [2.087, 10.436, 1.476], [2.087, 2.087, 1.476], [6.262, 6.262, 1.476], [6.262, 10.436, 1.476], [6.262, 2.087, 1.476], [2.087, 8.349, 2.952], [2.087, 0.0, 2.952], [2.087, 4.174, 2.952], [6.262, 8.349, 2.952], [6.262, 0.0, 2.952], [6.262, 4.174, 2.952], [4.174, 4.174, 4.428], [4.174, 8.349, 4.428], [4.174, 12.524, 4.428], [0.0, 4.174, 4.428], [0.0, 8.349, 4.428], [0.0, 0.0, 4.428], [4.113, 6.258, 5.908], [4.126, 10.44, 5.913], [4.162, 2.083, 5.896], [0.01, 6.266, 5.897], [0.05, 10.432, 5.913], [0.06, 2.09, 5.908], [6.276, 2.072, 7.306], [6.246, 6.274, 7.309], [6.263, 10.436, 7.294], [2.129, 2.1, 7.454], [2.044, 6.253, 7.454], [2.089, 10.436, 7.5], [6.408, 12.504, 8.75], [6.118, 8.368, 8.75], [6.256, 4.171, 8.747], [2.08, 4.177, 8.98], [2.143, 0.026, 9.002], [2.038, 8.325, 9.005], [4.394, 0.081, 10.276], [8.132, 8.268, 10.275], [4.286, 4.602, 10.318], [8.222, 3.764, 10.328], [-0.023, 0.317, 10.471], [4.206, 8.035, 10.477], [8.107, 10.396, 11.866], [4.447, 10.482, 11.876], [7.232, 6.356, 11.918], [5.3, 1.972, 11.941], [1.91, 2.169, 12.144], [2.27, 6.166, 12.147], [4.776, 6.233, 12.704], [7.758, 2.104, 12.705], [2.099, 10.431, 12.77], [3.732, 3.679, 13.097], [0.46, 4.657, 13.1], [6.558, 12.128, 13.134], [5.976, 8.722, 13.153], [0.998, 7.951, 13.17], [3.186, 0.387, 13.178], [6.266, 4.166, 13.973], [3.49, 8.341, 14.062], [0.7, 12.523, 14.07], [7.886, 10.048, 14.564], [4.65, 10.813, 14.569], [5.066, 1.728, 14.604], [7.465, 6.608, 14.592], [1.904, 2.439, 14.712], [2.298, 5.898, 14.712], [7.65, 2.106, 15.427], [4.891, 6.225, 15.432], [2.097, 10.436, 15.48], [6.473, 12.202, 16.078], [0.9, 8.034, 16.1], [3.7, 3.856, 16.141], [6.068, 8.662, 16.064], [0.496, 4.478, 16.127], [3.298, 0.31, 16.137], [0.707, 12.52, 16.866], [3.486, 8.344, 16.863], [6.273, 4.171, 16.859], [4.653, 10.785, 17.494], [7.423, 6.616, 17.501], [1.869, 2.426, 17.551], [7.897, 10.082, 17.489], [2.322, 5.908, 17.531], [5.116, 1.729, 17.536], [7.664, 2.076, 18.209], [2.1, 10.43, 18.26], [4.881, 6.263, 18.248], [6.494, 12.197, 18.953], [0.932, 8.015, 18.917], [3.693, 3.847, 18.987], [3.292, 0.32, 18.985], [6.049, 8.686, 18.9], [0.483, 4.476, 18.984], [0.733, 12.525, 19.709], [3.49, 8.342, 19.723], [6.244, 4.167, 19.692], [5.061, 1.743, 20.472], [7.885, 10.102, 20.378], [2.298, 5.911, 20.408], [4.682, 10.775, 20.395], [7.452, 6.583, 20.385], [1.923, 2.414, 20.475]]}}, {"contact_face": "(0001)", "contact_strains_percent": [0.6, -3.2], "area_angstrom2": 104.6, "formula": "Ge79In48Nb41P53", "electron_barrier_eV": 0.31, "hole_barrier_eV": 1.02, "interface_energy_J_per_m2": 1.28, "rough_electron_barriers_at_the_semiconductors_upper_and_lower_faces_from_the_field_in_its_middle_eV": [0.52, 0.1], "k_mesh": [4, 2, 1], "largest_force_eV_per_angstrom": 0.1, "relaxation_settled": true, "thickest_mixed_layer_angstrom": 0.4, "contact_atoms": 120, "contact_atoms_over_3.6_angstrom_from_the_semiconductors": 86, "structure_from_the_learned_potential": {"lattice_angstrom": [[-8.349, 0.0, 0.0], [-4.174, -12.523, 0.0], [0.009, -4.917, 43.063]], "species": ["Ge", "Ge", "Nb", "Nb", "Nb", "Ge", "Ge", "Nb", "Nb", "Ge", "Ge", "Ge", "Ge", "Ge", "Ge", "Nb", "Nb", "Ge", "Ge", "Nb", "Ge", "Nb", "Ge", "Ge", "Ge", "Ge", "Nb", "Ge", "Ge", "Ge", "P", "P", "P", "P", "Nb", "P", "P", "P", "In", "In", "In", "In", "In", "In", "P", "P", "P", "P", "P", "P", "In", "In", "In", "In", "In", "In", "P", "P", "P", "P", "P", "P", "In", "In", "In", "In", "In", "In", "P", "P", "P", "P", "P", "P", "In", "In", "In", "In", "In", "In", "P", "P", "P", "P", "P", "P", "In", "In", "In", "In", "In", "In", "P", "P", "P", "P", "P", "P", "In", "In", "In", "In", "In", "In", "P", "P", "P", "P", "P", "P", "In", "In", "In", "In", "In", "In", "P", "P", "P", "P", "P", "P", "In", "In", "In", "In", "In", "In", "P", "P", "P", "Ge", "Ge", "Ge", "Ge", "Ge", "Ge", "Ge", "Ge", "Ge", "Nb", "Nb", "Nb", "Nb", "Nb", "P", "Ge", "Ge", "Ge", "Ge", "Ge", "Nb", "Nb", "Nb", "Ge", "Ge", "Ge", "Nb", "Ge", "Nb", "Ge", "Ge", "Ge", "Ge", "Ge", "Ge", "Ge", "Ge", "Ge", "Ge", "Ge", "Nb", "Nb", "Nb", "Nb", "Nb", "Nb", "Nb", "Nb", "Nb", "Nb", "Ge", "Ge", "Ge", "Ge", "Ge", "Ge", "Ge", "Ge", "Ge", "Ge", "Ge", "Ge", "Ge", "Ge", "Ge", "Ge", "Ge", "Ge", "Ge", "Ge", "Nb", "Nb", "Nb", "Nb", "Nb", "Ge", "Ge", "Ge", "Ge", "Ge", "Ge", "Ge", "Ge", "Ge", "Ge", "Nb", "Nb", "Nb", "Nb", "Nb"], "cartesian_positions_angstrom": [[-11.064, -10.349, -16.377], [-5.528, -10.381, -16.37], [-8.295, -0.345, -16.363], [-8.295, -10.348, -16.342], [-8.3, -5.353, -16.341], [-2.721, -5.329, -16.336], [-9.69, -7.896, -16.328], [-4.132, -7.855, -16.316], [-4.119, -2.838, -16.296], [-1.36, -2.858, -16.296], [-5.564, -5.374, -16.301], [-6.855, -2.818, -16.293], [-6.892, -7.825, -16.298], [-2.706, -0.298, -16.242], [-5.528, -0.366, -16.229], [-4.116, -10.38, -14.139], [-4.123, -5.378, -14.109], [-9.688, -5.4, -14.101], [-6.796, -10.283, -14.087], [-8.297, -2.788, -14.077], [-9.791, -10.288, -14.084], [-8.313, -7.89, -14.035], [-6.89, -0.321, -13.991], [-2.761, -2.789, -13.955], [-1.336, -0.327, -13.974], [-2.697, -7.86, -13.98], [-4.104, -0.209, -13.944], [-6.892, -5.28, -13.952], [-5.543, -2.914, -13.881], [-5.591, -7.783, -13.88], [-8.335, -10.663, -12.118], [-4.117, -8.553, -12.115], [-8.456, -6.261, -11.982], [-4.196, -1.782, -11.952], [-1.944, -4.27, -11.841], [-4.154, -10.68, -11.654], [-8.446, -2.445, -11.656], [-4.184, -5.37, -11.654], [-6.382, -10.41, -10.365], [-6.358, -6.137, -10.379], [-10.288, -10.658, -10.328], [-2.33, -6.904, -10.631], [-6.259, -2.166, -10.34], [-2.168, -1.817, -10.218], [-2.041, -4.188, -9.077], [-6.283, -8.289, -8.938], [-10.412, -8.568, -8.808], [-6.23, -0.124, -8.787], [-6.264, -4.169, -8.787], [-6.307, -12.376, -8.723], [-8.308, -8.3, -7.373], [-8.413, -4.123, -7.444], [-4.213, -8.363, -7.405], [-4.079, -4.222, -7.492], [-4.206, -0.032, -7.256], [0.022, 0.01, -7.341], [-8.359, -6.212, -5.928], [-8.36, -2.086, -5.903], [-4.16, -6.271, -5.943], [-4.157, -2.17, -5.908], [-8.349, -10.404, -5.901], [-4.178, -10.42, -5.902], [-6.262, -10.436, -4.428], [-6.262, -6.262, -4.428], [-10.436, -10.436, -4.428], [-2.087, -6.262, -4.428], [-2.087, -2.087, -4.428], [-6.262, -2.087, -4.428], [-6.262, -8.349, -2.952], [-6.262, -4.174, -2.952], [-10.436, -8.349, -2.952], [-2.087, -4.174, -2.952], [-6.262, -12.524, -2.952], [-10.436, -12.524, -2.952], [0.0, 0.0, -1.476], [-4.174, -8.349, -1.476], [-4.174, 0.0, -1.476], [-8.349, -8.349, -1.476], [-8.349, -4.174, -1.476], [-4.174, -4.174, -1.476], [-4.174, -10.436, 0.0], [-4.174, -6.262, 0.0], [-8.349, -10.436, 0.0], [-8.349, -6.262, 0.0], [-8.349, -2.087, 0.0], [-4.174, -2.087, 0.0], [-6.262, -2.087, 1.476], [-10.436, -10.436, 1.476], [-2.087, -2.087, 1.476], [-6.262, -10.436, 1.476], [-6.262, -6.262, 1.476], [-2.087, -6.262, 1.476], [-10.436, -12.524, 2.952], [-10.436, -8.349, 2.952], [-6.262, -12.524, 2.952], [-6.262, -8.349, 2.952], [-6.262, -4.174, 2.952], [-2.087, -4.174, 2.952], [-4.174, -4.174, 4.428], [-4.174, 0.0, 4.428], [-8.349, -4.174, 4.428], [0.0, 0.0, 4.428], [-4.174, -8.349, 4.428], [-8.349, -8.349, 4.428], [-4.169, -2.073, 5.923], [-8.349, -10.442, 5.857], [-8.347, -2.065, 5.921], [-4.181, -10.457, 5.868], [-4.175, -6.272, 5.915], [-8.345, -6.262, 5.944], [-2.106, -6.284, 7.426], [-2.077, -2.045, 7.417], [-6.241, -6.288, 7.435], [-6.266, -2.043, 7.411], [-10.435, -10.468, 7.299], [-6.271, -10.479, 7.312], [-10.478, -8.449, 8.825], [-6.16, -4.143, 8.852], [-2.143, -4.15, 8.854], [-6.274, -8.459, 8.832], [-10.398, -12.449, 8.91], [-6.326, -12.459, 8.933], [-8.325, -4.243, 10.164], [-8.395, -9.006, 10.238], [-4.188, -11.976, 10.297], [-4.208, -8.711, 10.326], [-4.149, -3.6, 10.456], [-8.373, -11.972, 10.495], [-8.198, -6.701, 11.336], [-8.297, -1.899, 11.351], [-4.148, -6.178, 11.354], [-5.562, -10.327, 12.884], [-1.419, -2.802, 12.992], [-6.819, -2.772, 13.005], [-9.704, -7.787, 12.998], [-5.483, -0.331, 13.008], [-5.55, -5.193, 13.04], [-6.833, -7.892, 13.028], [-2.684, -5.268, 13.039], [-2.732, -0.312, 13.047], [-8.38, -10.29, 13.087], [-4.071, -7.909, 13.188], [-8.242, -0.113, 13.19], [-4.111, -2.726, 13.224], [-8.29, -5.236, 13.239], [-11.096, -10.302, 13.228], [-6.878, -10.293, 15.307], [-1.375, -0.228, 15.364], [-9.699, -10.247, 15.365], [-6.84, -0.299, 15.388], [-5.53, -7.744, 15.395], [-8.281, -2.742, 15.402], [-8.289, -7.755, 15.404], [-4.12, -10.275, 15.402], [-2.677, -7.762, 15.419], [-2.697, -2.766, 15.427], [-5.525, -2.736, 15.434], [-4.111, -5.27, 15.425], [-6.853, -5.298, 15.44], [-4.117, -0.242, 15.428], [-9.71, -5.235, 15.449], [-9.001, -9.021, 17.651], [-4.829, -6.525, 17.663], [-8.993, -4.002, 17.659], [-4.827, -1.503, 17.663], [-4.837, -11.531, 17.64], [-3.396, -9.009, 17.651], [-7.57, -6.511, 17.666], [-3.398, -3.996, 17.664], [-7.574, -1.484, 17.648], [-7.564, -11.493, 17.641], [-6.205, -9.019, 17.673], [-10.376, -6.511, 17.701], [-6.2, -4.003, 17.708], [-2.025, -1.493, 17.686], [-10.378, -11.506, 17.67], [-8.29, -10.264, 19.923], [-4.113, -7.763, 19.923], [-8.289, -5.255, 19.922], [-4.116, -2.747, 19.921], [-8.29, -0.24, 19.916], [-5.511, -10.296, 19.932], [-9.686, -7.8, 19.943], [-5.513, -5.294, 19.948], [-1.344, -2.779, 19.945], [-5.516, -0.271, 19.933], [-6.881, -7.736, 19.946], [-2.712, -5.221, 19.948], [-6.89, -2.712, 19.945], [-2.716, -0.206, 19.934], [-11.059, -10.233, 19.939], [-6.881, -10.295, 22.207], [-2.706, -7.788, 22.212], [-6.884, -5.292, 22.212], [-2.714, -2.786, 22.211], [-6.883, -0.272, 22.2], [-5.51, -7.735, 22.216], [-9.692, -5.241, 22.211], [-5.52, -2.731, 22.206], [-1.344, -0.218, 22.2], [-9.69, -10.237, 22.212], [-4.113, -10.263, 22.231], [-8.287, -7.761, 22.233], [-4.113, -5.258, 22.233], [-8.289, -2.75, 22.231], [-4.117, -0.243, 22.226], [-9.006, -9.004, 24.493], [-4.831, -6.508, 24.509], [-9.002, -4.014, 24.47], [-4.828, -1.499, 24.473], [-4.834, -11.518, 24.492], [-3.398, -9.006, 24.494], [-7.553, -6.527, 24.495], [-3.39, -4.019, 24.499], [-7.573, -1.486, 24.481], [-7.563, -11.526, 24.486], [-6.198, -9.018, 24.476], [-10.382, -6.509, 24.492], [-6.19, -4.017, 24.471], [-2.03, -1.494, 24.458], [-10.377, -11.516, 24.47]]}, "structure_relaxed_in_r2scan": {"lattice_angstrom": [[-8.349, 0.0, 0.0], [-4.174, -12.523, 0.0], [-0.021, -4.892, 43.08]], "species": ["Ge", "Ge", "Nb", "Nb", "Nb", "Ge", "Ge", "Nb", "Nb", "Ge", "Ge", "Ge", "Ge", "Ge", "Ge", "Nb", "Nb", "Ge", "Ge", "Nb", "Ge", "Nb", "Ge", "Ge", "Ge", "Ge", "Nb", "Ge", "Ge", "Ge", "P", "P", "P", "P", "Nb", "P", "P", "P", "In", "In", "In", "In", "In", "In", "P", "P", "P", "P", "P", "P", "In", "In", "In", "In", "In", "In", "P", "P", "P", "P", "P", "P", "In", "In", "In", "In", "In", "In", "P", "P", "P", "P", "P", "P", "In", "In", "In", "In", "In", "In", "P", "P", "P", "P", "P", "P", "In", "In", "In", "In", "In", "In", "P", "P", "P", "P", "P", "P", "In", "In", "In", "In", "In", "In", "P", "P", "P", "P", "P", "P", "In", "In", "In", "In", "In", "In", "P", "P", "P", "P", "P", "P", "In", "In", "In", "In", "In", "In", "P", "P", "P", "Ge", "Ge", "Ge", "Ge", "Ge", "Ge", "Ge", "Ge", "Ge", "Nb", "Nb", "Nb", "Nb", "Nb", "P", "Ge", "Ge", "Ge", "Ge", "Ge", "Nb", "Nb", "Nb", "Ge", "Ge", "Ge", "Nb", "Ge", "Nb", "Ge", "Ge", "Ge", "Ge", "Ge", "Ge", "Ge", "Ge", "Ge", "Ge", "Ge", "Nb", "Nb", "Nb", "Nb", "Nb", "Nb", "Nb", "Nb", "Nb", "Nb", "Ge", "Ge", "Ge", "Ge", "Ge", "Ge", "Ge", "Ge", "Ge", "Ge", "Ge", "Ge", "Ge", "Ge", "Ge", "Ge", "Ge", "Ge", "Ge", "Ge", "Nb", "Nb", "Nb", "Nb", "Nb", "Ge", "Ge", "Ge", "Ge", "Ge", "Ge", "Ge", "Ge", "Ge", "Ge", "Nb", "Nb", "Nb", "Nb", "Nb"], "cartesian_positions_angstrom": [[-11.05, -10.363, -16.372], [-5.493, -10.411, -16.36], [-8.262, -0.376, -16.364], [-8.268, -10.36, -16.359], [-8.261, -5.386, -16.38], [-2.684, -5.331, -16.349], [-9.667, -7.922, -16.335], [-4.106, -7.866, -16.315], [-4.083, -2.879, -16.314], [-1.327, -2.898, -16.294], [-5.516, -5.399, -16.316], [-6.829, -2.826, -16.297], [-6.871, -7.847, -16.325], [-2.671, -0.296, -16.26], [-5.493, -0.38, -16.222], [-4.088, -10.382, -14.13], [-4.059, -5.384, -14.124], [-9.624, -5.406, -14.108], [-6.796, -10.273, -14.112], [-8.266, -2.805, -14.089], [-9.74, -10.282, -14.089], [-8.285, -7.88, -14.063], [-6.863, -0.36, -13.997], [-2.749, -2.774, -13.956], [-1.291, -0.332, -14.006], [-2.658, -7.83, -13.987], [-4.045, -0.173, -13.899], [-6.846, -5.288, -14.0], [-5.516, -2.951, -13.845], [-5.574, -7.793, -13.881], [-8.339, -10.625, -12.073], [-4.093, -8.521, -12.153], [-8.446, -6.263, -11.953], [-4.293, -1.753, -11.922], [-1.92, -4.278, -11.878], [-4.176, -10.646, -11.625], [-8.482, -2.488, -11.632], [-4.173, -5.276, -11.647], [-6.39, -10.384, -10.358], [-6.334, -6.111, -10.395], [-10.297, -10.631, -10.332], [-2.344, -6.878, -10.619], [-6.316, -2.131, -10.31], [-2.236, -1.85, -10.215], [-2.076, -4.21, -9.084], [-6.276, -8.262, -8.947], [-10.421, -8.548, -8.807], [-6.257, -0.092, -8.786], [-6.292, -4.155, -8.788], [-6.327, -12.378, -8.753], [-8.306, -8.293, -7.381], [-8.443, -4.126, -7.451], [-4.216, -8.364, -7.402], [-4.103, -4.225, -7.49], [-4.216, -0.026, -7.265], [-0.006, 0.01, -7.344], [-8.361, -6.21, -5.925], [-8.365, -2.087, -5.904], [-4.164, -6.269, -5.935], [-4.162, -2.167, -5.91], [-8.35, -10.399, -5.9], [-4.184, -10.423, -5.898], [-6.262, -10.436, -4.428], [-6.262, -6.262, -4.428], [-10.436, -10.436, -4.428], [-2.087, -6.262, -4.428], [-2.087, -2.087, -4.428], [-6.262, -2.087, -4.428], [-6.262, -8.349, -2.952], [-6.262, -4.174, -2.952], [-10.436, -8.349, -2.952], [-2.087, -4.174, -2.952], [-6.262, -12.524, -2.952], [-10.436, -12.524, -2.952], [0.0, 0.0, -1.476], [-4.174, -8.349, -1.476], [-4.174, 0.0, -1.476], [-8.349, -8.349, -1.476], [-8.349, -4.174, -1.476], [-4.174, -4.174, -1.476], [-4.174, -10.436, 0.0], [-4.174, -6.262, 0.0], [-8.349, -10.436, 0.0], [-8.349, -6.262, 0.0], [-8.349, -2.087, 0.0], [-4.174, -2.087, 0.0], [-6.262, -2.087, 1.476], [-10.436, -10.436, 1.476], [-2.087, -2.087, 1.476], [-6.262, -10.436, 1.476], [-6.262, -6.262, 1.476], [-2.087, -6.262, 1.476], [-10.436, -12.524, 2.952], [-10.436, -8.349, 2.952], [-6.262, -12.524, 2.952], [-6.262, -8.349, 2.952], [-6.262, -4.174, 2.952], [-2.087, -4.174, 2.952], [-4.174, -4.174, 4.428], [-4.174, 0.0, 4.428], [-8.349, -4.174, 4.428], [0.0, 0.0, 4.428], [-4.174, -8.349, 4.428], [-8.349, -8.349, 4.428], [-4.167, -2.071, 5.908], [-8.356, -10.441, 5.87], [-8.344, -2.066, 5.91], [-4.182, -10.456, 5.869], [-4.18, -6.279, 5.91], [-8.349, -6.267, 5.948], [-2.116, -6.316, 7.427], [-2.073, -2.053, 7.399], [-6.238, -6.322, 7.443], [-6.262, -2.043, 7.395], [-10.444, -10.474, 7.33], [-6.268, -10.486, 7.332], [-10.512, -8.46, 8.861], [-6.102, -4.145, 8.819], [-2.172, -4.161, 8.829], [-6.314, -8.482, 8.862], [-10.398, -12.473, 8.921], [-6.33, -12.488, 8.93], [-8.309, -4.248, 10.02], [-8.442, -8.982, 10.319], [-4.195, -12.121, 10.337], [-4.252, -8.649, 10.399], [-4.129, -3.493, 10.464], [-8.366, -12.04, 10.53], [-8.089, -6.58, 11.278], [-8.292, -2.043, 11.416], [-4.189, -6.116, 11.306], [-5.521, -10.326, 12.763], [-1.44, -2.851, 13.049], [-6.785, -2.826, 13.063], [-9.667, -7.722, 12.936], [-5.45, -0.302, 13.027], [-5.565, -5.22, 13.034], [-6.798, -7.888, 13.001], [-2.695, -5.322, 13.032], [-2.748, -0.298, 13.03], [-8.349, -10.278, 13.094], [-4.045, -7.867, 13.224], [-8.216, -0.144, 13.211], [-4.106, -2.738, 13.262], [-8.293, -5.238, 13.295], [-11.082, -10.289, 13.183], [-6.841, -10.284, 15.278], [-1.376, -0.188, 15.346], [-9.702, -10.228, 15.334], [-6.832, -0.3, 15.403], [-5.53, -7.72, 15.386], [-8.279, -2.752, 15.401], [-8.289, -7.73, 15.378], [-4.111, -10.281, 15.35], [-2.667, -7.782, 15.431], [-2.694, -2.754, 15.446], [-5.514, -2.709, 15.455], [-4.108, -5.227, 15.405], [-6.854, -5.296, 15.462], [-4.099, -0.255, 15.443], [-9.714, -5.229, 15.463], [-8.997, -9.02, 17.646], [-4.819, -6.512, 17.661], [-8.989, -3.997, 17.671], [-4.813, -1.496, 17.688], [-4.825, -11.522, 17.633], [-3.402, -9.009, 17.634], [-7.582, -6.513, 17.673], [-3.401, -3.995, 17.677], [-7.574, -1.476, 17.661], [-7.558, -11.462, 17.63], [-6.202, -9.013, 17.671], [-10.382, -6.511, 17.713], [-6.198, -3.986, 17.717], [-2.015, -1.484, 17.686], [-10.367, -11.503, 17.663], [-8.282, -10.257, 19.932], [-4.106, -7.757, 19.922], [-8.285, -5.254, 19.934], [-4.114, -2.746, 19.942], [-8.286, -0.23, 19.926], [-5.512, -10.292, 19.922], [-9.688, -7.806, 19.938], [-5.518, -5.295, 19.946], [-1.347, -2.774, 19.942], [-5.518, -0.267, 19.928], [-6.871, -7.726, 19.936], [-2.703, -5.212, 19.949], [-6.883, -2.696, 19.944], [-2.708, -0.188, 19.921], [-11.055, -10.228, 19.928], [-6.876, -10.278, 22.212], [-2.702, -7.781, 22.218], [-6.879, -5.284, 22.223], [-2.709, -2.782, 22.221], [-6.879, -0.267, 22.213], [-5.506, -7.724, 22.224], [-9.688, -5.237, 22.223], [-5.52, -2.726, 22.22], [-1.343, -0.211, 22.207], [-9.69, -10.23, 22.218], [-4.109, -10.264, 22.222], [-8.281, -7.757, 22.219], [-4.111, -5.253, 22.226], [-8.288, -2.743, 22.228], [-4.112, -0.243, 22.216], [-9.012, -8.988, 24.488], [-4.83, -6.491, 24.519], [-9.004, -4.004, 24.473], [-4.829, -1.493, 24.468], [-4.828, -11.509, 24.488], [-3.395, -9.003, 24.49], [-7.549, -6.528, 24.491], [-3.387, -4.018, 24.494], [-7.575, -1.484, 24.486], [-7.558, -11.524, 24.472], [-6.198, -9.009, 24.488], [-10.378, -6.505, 24.506], [-6.192, -4.011, 24.491], [-2.027, -1.498, 24.467], [-10.364, -11.506, 24.481]]}}], "notes_on_the_results": {"notes": ["in cells 1, 2 and 3 the two interfaces together are rich in the semiconductor's anions, as the search could choose among a face's endings and add atoms; a real contact with fewer to draw on could have another barrier", "the search could add or remove atoms at the chemical potentials given, as if from a reservoir, and the interface energy includes what that gained; had the two crystals been their only source, with pure elements left over, the same cells would give 1.34 J/m², or less if those elements reacted in turn"]}, "run_times": ["structure search with the learned potential PET-MAD, 3 runs (177 to 221 atoms): 777 to 1,149 s each on 16 vCPUs (AMD EPYC, Intel Xeon).", "r²SCAN relaxation in our DFT code, 2 runs (177 to 191 atoms): 352 to 727 s each on 16 vCPUs (AMD EPYC, Intel Xeon).", "r²SCAN single point in our DFT code (191 atoms): 373 s on 60 vCPUs (AMD EPYC).", "r²SCAN single point in our DFT code, 2 runs (177 to 221 atoms): 111 to 159 s each on 60 vCPUs (AMD EPYC).", "r²SCAN relaxation in our DFT code (221 atoms): 732 s on 60 vCPUs (Intel Xeon)."]}